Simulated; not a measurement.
{"formula": "NaCaPuF6", "space_group": "P3", "property": "refractive index and optical absorption", "method": {"name": "r²SCAN by independent particles, moved to HSE06's gap, without excitons, local fields, phonons or spin–orbit coupling", "program": "dft", "known_error": "We have no test on magnets, and in our tests on 54 other crystals with direct gaps over 1.2 eV, it missed the refractive index measured below the gap by 3% on average."}, "notes": ["Spin–orbit coupling, which is left out, splits a partly filled f shell, and may change the gap and this spectrum markedly.", "The onsets share the error of HSE06's gap. We have no test on such magnets, and in our tests on four magnetic dioxides of actinides HSE06 missed the measured gap by 0.3 eV on average.", "The remaining notes are on the crystal's structure and ground state.", "A partly filled 5f shell has several states in r²SCAN, and a calculation can end in one that is up to 0.1 eV per atom above the lowest, with another gap and another ranking of the magnetic orders.", "r²SCAN puts the filled 5f levels of plutonium too high and the empty ones too low, so the real gap may be much wider than r²SCAN's, as it was by 1.5 to 2 eV in our tests of three dioxides.", "With spin–orbit coupling a gap in r²SCAN is usually too narrow, so it needn't be nearer the real one than the gap without.", "r²SCAN can choose the wrong magnetic order, or give one to a crystal that really has none."], "caution": "Some of these results are doubtful; see the notes after them.", "structure": {"cell": {"a": 6.034, "c": 3.7}, "sites": [["Na", "1a", 0, 0, 0], ["Ca", "1b", "1/3", "2/3", 0.2403], ["Pu", "1c", "2/3", "1/3", 0.7249], ["F", "3d", 0.0836, 0.6979, 0.7362], ["F", "3d", 0.3899, 0.0828, 0.2273]], "relaxed_in": "r²SCAN", "starting_structure": "a calculated one, made by putting other elements into a structure from the Materials Project or the Crystallography Open Database and relaxing it with the learned potential PET-OMat"}, "values": {"refractive_index_at_long_wavelengths": 1.53, "electronic_permittivity": 2.34, "refractive_index_at_589_nm": 1.54, "refractive_index_at_589_nm_by_polarisation": {"across c": 1.53, "along c": 1.55}, "birefringence_at_long_wavelengths": 0.013, "birefringence_at_589_nm": 0.013, "abbe_number": 83, "onset_of_direct_absorption_at_1_per_μm_eV": 3.64, "onset_above_band_gap_eV": 0.02, "onset_of_direct_absorption_at_10_per_μm_eV": 7.77, "direct_absorption_at_589_nm_per_μm": 0, "efficiency_of_an_ideal_solar_cell_0.5_μm_thick_by_direct_absorption_percent": 0.4}, "ground_state": {"method": "r²SCAN", "program": "dft", "energy_above_hull_meV_per_atom": 5, "magnetic_order": "antiferromagnetic", "kind_of_order_is_decided_in_this_method": false}, "notes_on_the_results": {"notes": ["Every transition is moved up by 2.67 eV, which makes the least direct gap 3.64 eV, as in HSE06. The band gap in HSE06 is 3.61 eV, and without phonons nothing is absorbed between the two.", "The transition across r²SCAN's least direct gap is forbidden or nearly so: its Kane energy 2|p|²/m is under 0.01 eV. No transition at that point up to 3.0 eV higher has a mean Kane energy of 1 eV.", "Some polarisation reaches 1 per μm at 3.64 eV, and each has done so by 4.60 eV. But they don't all reach it at once until 7.43 eV. By axis, it is first reached at 3.64 eV across c and 3.81 eV along c.", "Up to 11 eV, the mean ε₂, smoothed by 0.1 eV, has a peak of 0.94 at 8.8 eV.", "The shift exceeds the gap that it corrects, so the strength of the absorption near the edge is uncertain. Where that absorption is strong, the index is uncertain too, even at long wavelengths. In a magnet one shift for all transitions is crude, and those within an ion's own shell, which colour many such crystals, are missing. Its magnetic order, with its orbitals, has less symmetry than the given structure, and so adds to any difference between polarisations. Domains, or warmth, would average that part out. With Pu, spin–orbit coupling could lower the edge by anything from almost nothing to about 1.2 eV, and no value from this spectrum is corrected for that. If p, d or f levels of Pu form a band edge, spin–orbit coupling mixes them, which can brighten a weak or forbidden transition, though not one that parity forbids, and can shrink the spread between polarisations. r²SCAN misplaces the f levels of Pu, so the transitions from or to them are unreliable.", "The remaining notes are on the crystal's structure and ground state.", "The ground state's moments on plutonium are the spins alone, without the orbital moments that spin–orbit coupling brings. The real moments on plutonium, and their order, may be quite different, or they may vanish.", "The magnetic order is undecided, since the lowest states are too close to rank with confidence.", "In its magnetic order, a distortion strains the crystal by up to 0.3% and shifts atoms by up to 0.02 Å, which is averaged out in the structure that is given."]}, "run_times": {"this_property": ["HSE06 single point with band energies, 2 runs (18 atoms, 36 k-points, bands at 6 k-points, spin-polarised): 6.1 to 7.6 min each on 16 vCPUs (AMD EPYC).", "PBEsol+U single point, 2 runs (18 atoms, 12 k-points, spin-polarised): 24 to 58 s each on 4 vCPUs.", "PBEsol+U search for the lowest filling of the orbitals (18 atoms, 12 k-points, spin-polarised, light settings): 4.6 min on 4 vCPUs (Intel Xeon).", "r²SCAN single point with independent-particle optics, 2 runs (18 atoms, 144 k-points, spin-polarised): 2.2 min (1 k-point for the optics, 58 empty bands) and 15 min (86 empty bands, k·p interpolation between the k-points) on 16 vCPUs (AMD EPYC).", "Together these used 8.8 vCPU-hours."]}}